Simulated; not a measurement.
{"formula": "Y2Pd2In", "space_group": "P4/mbm", "property": "Raman spectrum", "method": {"name": "harmonic modes at Γ, from force constants by perturbation theory in r²SCAN", "program": "The DFT code, with our own scripts for the modes and their symmetries", "known_error": "In our tests on 8 metals, half of 23 measured Raman lines were met within 2.1%, but three were 13 to 15% off."}, "notes": ["The lines' areas aren't calculated.", "The k-points can move a metal's low modes far: in our tests a denser mesh raised one by half in one metal, and made a large imaginary one real in another."], "caution": "Some of these results are doubtful; see the notes after them.", "structure": {"cell": {"a": 7.709, "c": 3.701}, "sites": [["Y", "4g", 0.1746, 0.6746, 0], ["Pd", "4h", 0.3726, 0.8726, 0.5], ["In", "2b", 0, 0, 0.5]], "relaxed_in": "r²SCAN", "starting_structure": "a calculated one from the Materials Project"}, "values": {"lines_allowed_by_symmetry": 8, "strongest_line_cm-1": null, "strongest_line_percent_of_area": null, "strongest_line_efficiency_1e-9_per_cm_per_sr": null, "total_efficiency_1e-9_per_cm_per_sr": null, "lines": [{"frequency_cm-1": 61, "symmetry": "B1g", "kinetic_energy_and_motion": "Pd 85%"}, {"frequency_cm-1": 89, "symmetry": "Eg", "kinetic_energy_and_motion": "Pd 72%, Y 28%"}, {"frequency_cm-1": 99, "symmetry": "A1g", "kinetic_energy_and_motion": "Y 66%, Pd 34%"}, {"frequency_cm-1": 107, "symmetry": "B1g", "kinetic_energy_and_motion": "Y 85%"}, {"frequency_cm-1": 134, "symmetry": "Eg", "kinetic_energy_and_motion": "Y 72%, Pd 28%"}, {"frequency_cm-1": 156, "symmetry": "B2g", "kinetic_energy_and_motion": "Pd 84%, Y 16%"}, {"frequency_cm-1": 174, "symmetry": "A1g", "kinetic_energy_and_motion": "Pd 66%, Y 34%"}, {"frequency_cm-1": 180, "symmetry": "B2g", "kinetic_energy_and_motion": "Y 84%, Pd 16%"}], "optical_modes_by_where_symmetry_allows_them": {"Raman": "2A1g + 2B1g + 2B2g + 2Eg", "infrared": "2A2u + 5Eu", "neither Raman nor infrared": "A1u + 2A2g + 2B1u"}}, "ground_state": {"method": "r²SCAN", "program": "dft", "energy_above_hull_meV_per_atom": 0, "magnetic_order": "none"}, "notes_on_the_results": {"notes": ["In r²SCAN the crystal has no gap, so any laser would be in resonance.", "A separate calculation of its harmonic spectrum, by frozen waves, found no imaginary mode at its own wavevectors.", "The remaining notes are on the crystal's structure and ground state.", "Learned potentials relaxed some other structures of this formula and put them higher, and DFT didn't calculate them, so one may still be lower."]}, "run_times": {"this_property": ["r²SCAN DFPT Γ-point phonons with their ground state (10 atoms, 400 k-points): 11 min on 16 vCPUs (Intel Xeon)."]}}